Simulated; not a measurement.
{"formula": "Cr4SiSe8", "space_group": "F-43m", "property": "piezoelectric response", "method": {"name": "r²SCAN, from the Berry phases and stresses of strained cells, the Born charges and the vibrations at Γ, at 0 K, with those charges from Berry phases, and with the electronic permittivity in PBEsol+U (U = 2.8 eV on Cr), in its magnetic order and averaged over that order's domains", "program": "dft", "known_error": "In our tests of r²SCAN on three crystals like wurtzite, d₃₃ was 2 to 20% from the measured one, and a soft crystal's coefficients, or those whose electrons' and atoms' parts largely cancel, can be much further off; none of those tests was on a magnet."}, "notes": ["The coefficients are the independent ones of one structural domain, in Voigt's notation, with x along a and y in the plane of a and b. e is for a held strain, and d for a free crystal. Both change sign in the inverted crystal.", "The remaining notes are on the crystal's structure and ground state.", "r²SCAN can choose the wrong magnetic order, or give one to a crystal that really has none."], "caution": "Some of these results are doubtful; see the notes after them.", "values": {"largest_longitudinal_e_C_per_m2": 0.14, "largest_longitudinal_d_pC_per_N": 2.2, "largest_shear_d_pC_per_N": 3.8, "size_of_hydrostatic_d_pC_per_N": 0.0, "largest_longitudinal_g_mV_m_per_N": 16.0, "largest_thickness_coupling_k2_percent": 0.2, "largest_shear_thickness_coupling_k2_percent": 0.3, "largest_clamped_film_e31f_C_per_m2": 0.13, "largest_harvesting_figure_GPa": 0.12, "e_C_per_m2": {"e14": -0.13}, "d_pC_per_N": {"d14": -3.8}, "elastic_constants_GPa": {"C11": 89.9, "C12": 39.1, "C44": 33.3}}, "structure": {"cell": {"a": 10.414}, "sites": [["Cr", "16e", 0.3825, 0.3825, 0.3825], ["Si", "4a", 0, 0, 0], ["Se", "16e", 0.1294, 0.1294, 0.1294], ["Se", "16e", 0.6183, 0.6183, 0.6183]], "relaxed_in": "r²SCAN", "starting_structure": "a calculated one, made by putting other elements into a structure from the Materials Project or the Crystallography Open Database and relaxing it with the learned potential PET-OMat"}, "ground_state": {"method": "r²SCAN", "program": "dft", "energy_above_hull_meV_per_atom": 40, "magnetic_order": "antiferromagnetic"}, "notes_on_the_results": {"notes": ["Perturbation theory here doesn't take r²SCAN with spin, so the electronic permittivity, on which k² and g rest in part, is PBEsol+U's. HSE06 gave no electronic permittivity. The response to a field didn't converge with the k-points of our usual mesh, and no finer one was run. So PBEsol stood in for HSE06, with a U of 2.8 eV on Cr. In our tests PBEsol+U's value was 8 to 34% above HSE06's in seven magnets, and 81% in one with a narrow gap, so it doesn't compare well with another crystal's in HSE06.", "The longitudinal e is largest in size along [111], at −0.14 C/m². Of that, −0.25 comes from the electrons with the atoms held, and +0.11 from the atoms' shifts, to which the vibration at 362 cm⁻¹ (82% Si and 11% Se, by kinetic energy) gives +0.14.", "A plate's most nearly longitudinal thickness vibration has a coupling k² of up to 0.2%, with the plate's normal along [111]. Along it, the static permittivity with the cell held is 15.3, and the stiffness against stretching is 100 GPa. A shear thickness vibration's k² is up to 0.3%, with the normal along [110]. Its motion is along (x, y, z) = (0.00, 0.00, 1.00), with an e of 0.13 C/m² in size and a stiffness at zero field of 33.3 GPa. The static permittivity along that normal is 15.3.", "In a film that its substrate holds in the plane, the transverse coefficient e₃₁,f, which is the charge on its faces for a stretch in the plane, is up to 0.13 C/m² in size, with the film's normal along (x, y, z) = (0.47, 0.47, 0.75). With that normal, e₃₁,f is +0.13 C/m² for a stretch along (x, y, z) = (0.71, −0.71, 0.00), against +0.07 for one across that. Of the +0.13, +0.23 comes from the electrons with the atoms held, and −0.10 from the atoms' shifts, to which the vibration at 362 cm⁻¹ (82% Si and 11% Se, by kinetic energy) gives −0.13. The harvesting figure e₃₁,f²/ε is up to 0.12 GPa, with the normal along (x, y, z) = (0.47, 0.47, 0.75), where the film's relative permittivity is 15.4.", "In size, the largest longitudinal d is 2.2 pC/N, along [111]. The largest voltage coefficient g of a plate with electrodes on its faces, which is d over the free crystal's permittivity, both along its normal, is 16.0 mV m/N, along [111]. The largest shear coefficient of any cut is 3.8 pC/N in size, with the field along [001], and the shear in the plane normal to the field. The crystal isn't polar, so an equal pressure on all sides gives no polarisation.", "A comparison in PBEsol, with a U of 2.8 eV on Cr, on the crystal relaxed again, gave no result. In PBEsol+U the least direct gap is only 0.27 eV, under our limit of 0.3 eV, below which the response to a field may not be converged. That relaxation, and any run in PBEsol with phonons or Berry phases, count in this record's times, but not in its values.", "The remaining notes are on the crystal's structure and ground state.", "Without a U, the gap in r²SCAN of a compound with moments on an open d shell can be several times too narrow."]}, "run_times": {"this_property": ["r²SCAN finite-difference Γ-point phonons with their ground state (26 atoms, 64 k-points, spin-polarised): 19 min on 16 vCPUs (Intel Xeon).", "r²SCAN single point with Berry-phase polarisation, 20 runs (26 atoms, spin-polarised): from 21 s to 3.7 min (both of those: 100 k-points) on 16 vCPUs, summing to 41 min.", "HSE06 single point (26 atoms, 3×3×3 k-mesh, spin-polarised): 89 s on 16 vCPUs (AMD EPYC).", "HSE06 DFPT permittivity and Born charges with their ground state (26 atoms, 3×3×3 k-mesh, spin-polarised): 7.8 h on 32 vCPUs (AMD EPYC).", "PBEsol+U single point, 8 runs (26 atoms, spin-polarised): from 25 s (3×3×3 k-mesh) to 81 s (64 k-points) on 4 vCPUs, summing to 8.7 min.", "PBEsol+U single point (26 atoms, 128 k-points, spin-polarised): 30 s on 16 vCPUs (AMD EPYC).", "PBEsol+U search for the lowest filling of the orbitals (26 atoms, 4 k-points, spin-polarised, light settings): 14 s on 4 vCPUs (AMD EPYC).", "PBEsol+U single point with band energies, 4 runs (26 atoms, spin-polarised): from 12 s (64 k-points, bands at 3 k-points) to 79 s (64 k-points, bands at 43 k-points) on 16 vCPUs, summing to 2.9 min.", "PBEsol+U DFPT permittivity and Born charges with their ground state (26 atoms, 64 k-points, further k-points of its own for the field's response, spin-polarised): 5.0 min on 16 vCPUs (AMD EPYC).", "PBEsol+U relaxation (26 atoms, 36 k-points, spin-polarised, 5 steps): 31 s on 16 vCPUs (AMD EPYC).", "Together these used 269 vCPU-hours."]}}